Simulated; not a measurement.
{"formula": "WSb2O6", "space_group": "Aea2", "property": "refractive index and optical absorption", "method": {"name": "r²SCAN by independent particles, moved to HSE06's gap, without excitons, local fields, phonons or spin–orbit coupling", "program": "dft", "known_error": "In our tests on 54 crystals with direct gaps over 1.2 eV, it missed the refractive index measured below the gap by 3% on average, while Abbe numbers were about a quarter too high, and absorption near the edge was often only half the measured."}, "notes": ["If p, d or f levels of W and Sb form a band edge, spin–orbit coupling mixes them, which can brighten a weak or forbidden transition, though not one that parity forbids, and can shrink the spread between polarisations.", "The onsets share the error of HSE06's gap. In our tests on 25 oxides of early transition metals to which it gave 2 to 4 eV, HSE06 missed the measured gap, mostly an edge of absorption, by 0.4 eV on average, and was usually too wide.", "The remaining notes are on the crystal's structure and ground state.", "The gap in r²SCAN is typically 20 to 30% too narrow, by our tests."], "caution": "The crystal's structure or ground state is in some doubt; see the notes after the results.", "structure": {"cell": {"a": 5.105, "b": 18.232, "c": 5.513}, "sites": [["W", "4a", 0, 0, 0], ["Sb", "8b", 0.0586, 0.1672, 0.466], ["O", "8b", 0.1439, 0.0938, 0.0595], ["O", "8b", 0.1773, 0.2197, 0.7678], ["O", "8b", 0.2471, 0.4708, 0.2899]], "relaxed_in": "r²SCAN", "starting_structure": "a guess, made by putting other elements into another crystal's structure, and relaxing or resizing it with learned potentials"}, "values": {"refractive_index_at_long_wavelengths": 2.31, "electronic_permittivity": 5.34, "refractive_index_at_589_nm": 2.43, "refractive_index_at_589_nm_by_polarisation": {"along a": 2.36, "along b": 2.53, "along c": 2.39}, "birefringence_at_long_wavelengths": 0.119, "birefringence_at_589_nm": 0.162, "abbe_number": null, "onset_of_direct_absorption_at_1_per_μm_eV": 3.36, "onset_above_band_gap_eV": 0.68, "onset_of_direct_absorption_at_10_per_μm_eV": 3.56, "direct_absorption_at_589_nm_per_μm": 0, "efficiency_of_an_ideal_solar_cell_0.5_μm_thick_by_direct_absorption_percent": 3.5}, "measured": ["Measured on (SbO)2WO4 (tungstibite, P21212): refractive index 2.4 (single crystal, at 589 nm, middle principal value).", "Measured on (SbO)2WO4 (tungstibite, P21212): refractive index 2.58 (single crystal, at 589 nm, greatest principal value).", "Measured on (SbO)2WO4 (tungstibite, P21212): refractive index 2.285 (single crystal, at 589 nm, least principal value)."], "ground_state": {"method": "r²SCAN", "program": "dft", "energy_above_hull_meV_per_atom": 23, "magnetic_order": "none"}, "notes_on_the_results": {"notes": ["Every transition is moved up by 0.65 eV, which makes the least direct gap 2.69 eV, as in HSE06. That is also its band gap, to within 0.02 eV.", "The transition across r²SCAN's least direct gap, at Γ, is weak: its Kane energy 2|p|²/m is 0.07 eV, as a mean over polarisations (0.22 along a, 0.00 along b and 0.00 along c). The first transition at that point whose mean Kane energy is 1 eV or more lies 2.02 eV higher.", "Direct absorption that is under 1 per μm, but can still matter in a thick piece, begins at the least direct gap of 2.69 eV.", "Some polarisation reaches 1 per μm at 3.29 eV, and at 3.48 eV all of them do, a spread of 0.20 eV. By axis, it is first reached at 3.48 eV along a, 3.29 eV along b and 3.39 eV along c.", "Up to 10 eV, the mean ε₂, smoothed by 0.1 eV, has peaks of 3.5 at 3.8 eV, 7.5 at 5.9 eV and 6.6 at 6.9 eV.", "The mean index rises by 0.1047 from 656 to 486 nm, for an Abbe number of 13.7, which doesn't count, since the crystal absorbs at or near those wavelengths.", "Sunlight (AM1.5G) offers 4.2 mA/cm² above the band gap of 2.68 eV, of which a film 500 nm thick on a mirror, with no reflection at its front, absorbs 1.6. With only the radiative loss of a perfect absorber with that gap, a film's efficiency would be 3.5%.", "Spin–orbit coupling, which is left out, narrows the band gap by 0.05 eV, but hardly changes the least direct one.", "The remaining notes are on the crystal's structure and ground state.", "The crystal lies 23 meV per atom above another structure of this formula, in space group P-1."]}, "run_times": {"this_property": ["HSE06 single point with band energies (18 atoms, 36 k-points, bands at 5 k-points): 38 s on 16 vCPUs (AMD EPYC).", "r²SCAN single point with independent-particle optics (18 atoms, 64 k-points, 32-point k-mesh for the optics, 145 bands, k·p interpolation between the k-points): 98 s on 4 vCPUs (AMD EPYC).", "r²SCAN single point with independent-particle optics (18 atoms, 64 k-points, 1 k-point for the optics, 37 empty bands): 30 s on 4 vCPUs (AMD EPYC).", "Together these used 19 vCPU-minutes."]}}